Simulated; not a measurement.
{"formula": "Li4AlAsO6", "space_group": "C2", "property": "band gap", "method": {"name": "HSE06, without phonons or spin–orbit coupling, but for the values that name the coupling", "program": "dft"}, "notes": ["HSE06's band edges were sought on its k-mesh, at points where the ground state's bands lie at or near their edges, and where its own levels pointed to a narrower gap. So a place that symmetry doesn't fix is usually taken from those bands, and is only rough.", "Coordinates of k are in the reciprocal axes of the conventional cell."], "structure": {"cell": {"a": 4.892, "b": 8.455, "c": 5.007, "beta": 109.35}, "sites": [["Li", "2a", 0, 0, 0], ["Li", "2a", 0, 0.3208, 0], ["Li", "2a", 0, 0.6534, 0], ["Li", "2b", 0, 0.1592, 0.5], ["Al", "2b", 0, 0.8263, 0.5], ["As", "2b", 0, 0.4917, 0.5], ["O", "4c", 0.212, 0.6546, 0.7218], ["O", "4c", 0.2374, 0.481, 0.2822], ["O", "4c", 0.248, 0.3428, 0.7207]], "relaxed_in": "r²SCAN", "starting_structure": "a calculated one from the Open Quantum Materials Database"}, "values": {"band_gap_eV": 6.17, "gap_type": "indirect", "valence_top_at": "zone-boundary point k = (0, 1, 0)", "conduction_bottom_at": "Γ", "least_direct_gap_eV": 6.43, "least_direct_gap_at": "near k = (0.06, 0, −0.03)", "band_gap_with_spin_orbit_eV": 6.17}, "ground_state": {"method": "r²SCAN", "program": "dft", "energy_above_hull_meV_per_atom": 60, "band_gap_eV": 4.97, "magnetic_order": "none"}, "notes_on_the_results": {"notes": ["Spin–orbit coupling doesn't change the gap in r²SCAN on this structure, and so is taken not to change HSE06's."], "on_the_method": {"known_error": "In our tests on 19 crystals other than halides to which it gave over 6 eV, HSE06 missed the measured gap, mostly an edge of absorption, by 0.65 eV on average, and was usually too narrow."}}, "run_times": {"this_property": ["HSE06 single point with band energies (12 atoms, 63 k-points, bands at 8 k-points): 23 s on 16 vCPUs (Intel Xeon).", "r²SCAN+SOC single point with band energies (12 atoms, 100 k-points, with a search for the band edges over many further k-points): 11 s on 16 vCPUs (AMD EPYC).", "Together these used 9.1 vCPU-minutes.", "Of these, the runs added for a study of the band edges with spin–orbit coupling (methods run: r²SCAN+SOC) used 2.9 vCPU-minutes.", "A calculation may also rest on runs that weren't added for it."]}}